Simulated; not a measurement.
{"formula": "TaAu4", "space_group": "I4/mmm", "property": "optical response and colour of a metal", "method": {"name": "r²SCAN", "program": "dft", "known_error": "In our tests on 21 metals, its reflectance near 633 nm missed the measured one by 4 percentage points in the median, but by 19 to 28 in copper, TiN and AuAl₂, and in an earlier test by 38 in VN."}, "notes": ["The spectrum is that of independent particles, without local fields or spin–orbit coupling. The free electrons' damping isn't calculated, but taken as 0.1 eV. The transitions between bands are smeared by 0.1 eV, and their lifetimes, which would smooth peaks and dips, are left out.", "A reflectance is a flat surface's at normal incidence, and the colour is that of its mirror reflection in daylight. They and ε are means over polarisations. The film is free-standing and has that mean ε, and the sunlight is AM1.5G. The sphere is far smaller than the wavelength, and a value for a range is a mean over photon energy. The dip is the lowest clear local minimum from 390 to 750 nm, and its place is only rough.", "r²SCAN puts the filled d bands of Au too high, so any transitions from them begin too low, in a true metal by some tenths of an eV.", "The lowest plasmon is taken as the first energy at which ε₁ rises through zero with an ε₂ under 2, or under 5 if that zero is sharp. The strongest peak of energy loss can lie far higher. Over 8 eV ε₁ often grazes zero, so the plasmon can be many eV wide, and another zero could have counted. Its energy hasn't been tested against measurement."], "values": {"unscreened_plasma_energy_of_free_electrons_eV": 6.49, "least_unscreened_plasma_energy_over_polarisations_eV": 5.5, "polarisation_of_plasmon_and_onset": "across c", "lowest_plasmon_eV": 11.56, "interband_onset_eV": null, "reflectance_percent": {"450 nm": 41, "550 nm": 59, "633 nm": 68, "650 nm": 70}, "permittivity_at_633_nm": {"ε1": -12, "ε2": 14}, "dip_in_reflectance": {"wavelength_nm": 450, "reflectance_percent": 41}, "interband_ε2": {"0.5 eV": 26, "0.75 eV": 28, "1 eV": 34, "1.25 eV": 40, "1.5 eV": 28, "2 eV": 13, "3 eV": 13, "5 eV": 5.6}, "plasmonic_quality_−ε1/ε2_at_633_nm": 0.82, "colour_CIELAB": {"L*": 81, "a*": 3, "b*": 17, "C*": 18}, "sunlight_absorbed_by_an_opaque_piece_percent": 34, "daylight_through_a_10_nm_film_percent": 34, "width_of_hyperbolic_range_eV": 0.0, "absorption_of_a_small_sphere_in_water_um2_per_um3": {"400 to 700 nm": 20, "700 to 1350 nm": 3.7}, "mean_interband_ε2_from_800_to_2500_nm": 33}, "structure": {"cell": {"a": 2.927, "c": 20.383}, "sites": [["Ta", "2a", 0, 0, 0], ["Au", "4e", 0, 0, 0.1993], ["Au", "4e", 0, 0, 0.4035]], "relaxed_in": "r²SCAN", "starting_structure": "a calculated one from the Alexandria database"}, "ground_state": {"method": "r²SCAN", "program": "dft", "energy_above_hull_meV_per_atom": 0, "magnetic_order": "none"}, "notes_on_the_results": {"notes": ["The free electrons' plasma energy is 6.49 eV (6.9 across c and 5.5 along c). The plasmon is given for light polarised across c, where the crystal conducts best. That polarisation's ε₁ first rises through zero at 2.67 eV, but with an ε₂ of 11 that is too damped to count as a plasmon. The lowest zero that is sharp, or has little loss, is the plasmon at 11.56 eV.", "Up to 8 eV, the mean ε₂ of the transitions between bands has local peaks of 45 at 1.2 eV, 15 at 3.2 eV and 6.8 at 6.6 eV. For light polarised across c, the ε₂ of the transitions between bands is already over 1 at 0.3 eV, the lowest energy that is looked at, so no onset is given. A clear window, in which it stays under 1 just above the plasmon, is looked for only where the plasmon lies under 5 eV.", "At 633 nm, depending on the polarisation, it reflects 67% across c and 72% along c, a contrast of 6 points by the unrounded values.", "Between 0.5 and 5 eV, a small sphere of it in water absorbs with its most prominent peak at 2.52 eV, where its cross-section for each volume is 28 μm² per μm³ and ε is −2.6 + 7.4i for the polarisation that absorbs most. By 5 eV that cross-section has risen further, to 85. The sphere's plasmon needs ε₁ near −3.5 and a small ε₂.", "From 6.59 eV to 7.20 eV, ε₁ is negative for one polarisation and positive for another, and that is the widest of several such stretches. But to count as hyperbolic it has to be larger in size than ε₂ in both, and no such range is 0.05 eV wide. Within that stretch it comes nearest at 6.86 eV, where ε is −0.75 + 6.1i across c and 0.84 + 6.8i along c."]}, "run_times": {"this_property": ["r²SCAN single point with independent-particle optics (5 atoms, 675 k-points, 32 empty bands): 3.6 min on 4 vCPUs (AMD EPYC)."]}}